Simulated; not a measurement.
{"series": "Interstitial Li at the dislocations of AlSb", "what_changes": "the dislocation", "about": "These values are gathered from the members' own records, and the series may have further members that aren't given here. A pair of members is compared in the methods that have both. The methods disagree on it if two put it in opposite orders, each by more than any stated margin, and it's otherwise too close to tell if one is within that margin. Signs are counted likewise. A percentage is null where the mean size is within the margin. Agreement between methods doesn't show that they're right.", "quantities": [{"quantity": "the binding energy at the best place found, with the Fermi level at mid-gap unless a note says otherwise, in eV (positive for attraction)", "methods_and_checks": ["Plane-wave PAW DFT, on periodic arrays of dislocations 1 to 4 nm apart. r²SCAN relaxed the structures, and the other methods are single points. This kind of calculation missed its small check against measurements. In Si, r²SCAN binds neutral O 44% and neutral B 90% more strongly than measured, and neutral Au 53% more weakly, though measurements average over sites. A weaker check of sites, mostly against images of nitride alloys, passed with 9 of 10: in eight cases in GaN, AlN and diamond (four from one experiment) r²SCAN puts the solute on the observed side of the core, as its size alone would, and in GaN it picks the dislocation that gathers more Al, but not the one that gathers more Mg. Binding energies in other hosts, and the charge levels, are unchecked."], "members": [{"member": "30° Shockley partial (Al core)", "note": "Its charge is +1 at the core and +1 in the perfect crystal. Its record lists doubts.", "HSE06": 0.56}, {"member": "30° Shockley partial (Sb core)", "note": "Its charge is −1 at the core and +1 in the perfect crystal. Its record lists doubts.", "r²SCAN": 0.89, "HSE06": 0.69, "dielectric-dependent r²SCAN hybrid": 0.86}, {"member": "90° Shockley partial (Al core; double period)", "note": "Its charge is +1 at the core and +1 in the perfect crystal. Its record lists doubts."}, {"member": "90° Shockley partial (Sb core; double period)", "note": "Its charge is −1 at the core and +1 in the perfect crystal. Its Fermi level is 40% of the way up the gap. Its record lists doubts."}]}]}